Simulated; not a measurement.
{"formula": "Mn4CrF10", "space_group": "R-3m", "property": "magnetic ordering temperature, exchange couplings and magnons", "method": {"name": "r²SCAN+U (U = 1.7 eV on Mn and 1 eV on Cr) fit to collinear orders' energies, with a classical Monte Carlo", "program": "The DFT code and UppASD 6.0.2", "known_error": "On oxides and fluorides with a U it was mostly too low, and came within a quarter of the measured ordering temperature for 7 of 9 in our first test but only 1 of 11 in a second, where it gave 0.1 to 2 times the measured one, and it was far too high for a ferromagnetic iodide."}, "notes": ["These values belong to the calculated collinear order, which may well not be the real one, and another order would have others.", "The couplings are from the energies of collinear orders, with the relaxed crystal held. 22 runs were made, in cells of up to 30 atoms. The k-meshes have 30 to 64 points. The order's distortion, which is averaged out of the structure, is left out of these runs too. It lowers the calculated order, so the model can understate that order's stability and its ordering temperature.", "The model leaves out anisotropy, which can hold a collinear order against a small gain.", "The Curie–Weiss temperature is much rougher than an ordering temperature, and can have the wrong sign where couplings compete.", "A coupling's neighbours are the number of such pairs that an atom of its first site has, on average.", "With a U the couplings and magnons may still be too strong. Classical spins order too low, which can hide that in the temperature.", "An element's sites are numbered as they come in the structure.", "The remaining notes are on the crystal's structure and ground state.", "In our tests on five chlorides and bromides, the gap in r²SCAN with a U was up to 1.5 eV too narrow. We have tested no fluoride, whose gap may be several eV too narrow.", "r²SCAN+U can choose the wrong magnetic order, or give one to a crystal that really has none."], "caution": "Some of these results are doubtful; see the notes after them.", "structure": {"cell": {"a": 3.746, "c": 42.846}, "sites": [["Mn", "6c", 0, 0, 0.2004], ["Mn", "6c", 0, 0, 0.3987], ["Cr", "3a", 0, 0, 0], ["F", "6c", 0, 0, 0.0479], ["F", "6c", 0, 0, 0.1495], ["F", "6c", 0, 0, 0.2514], ["F", "6c", 0, 0, 0.3496], ["F", "6c", 0, 0, 0.4496]], "relaxed_in": "r²SCAN+U (U = 1.7 eV on Mn and 1 eV on Cr)", "starting_structure": "a calculated one from the Alexandria database"}, "values": {"neel_temperature_K": null, "mean_field_temperature_K": null, "curie_weiss_temperature_K": -28, "model_keeps_the_order": false, "magnon_bandwidth_meV": null, "mean_spins_with_what_they_induce_μB": {"Mn1": 5.0, "Mn2": 5.0, "Cr": 4.0}, "chief_couplings": [{"pair": "Mn2–Cr", "distance_Å": 3.54, "neighbours": 3, "spins": "33% opposed", "J_meV": 0.38}, {"pair": "Mn2–Cr", "distance_Å": 5.15, "neighbours": 3, "spins": "opposed", "J_meV": -0.15}, {"pair": "Mn1–Mn1", "distance_Å": 3.61, "neighbours": 3, "spins": "33% opposed", "J_meV": -0.52}, {"pair": "Mn1–Mn1", "distance_Å": 3.75, "neighbours": 6, "spins": "67% opposed", "J_meV": -0.87}, {"pair": "Mn1–Mn1", "distance_Å": 5.2, "neighbours": 3, "spins": "opposed", "J_meV": -0.15}, {"pair": "Mn1–Mn2", "distance_Å": 3.61, "neighbours": 3, "spins": "67% opposed", "J_meV": -0.53}, {"pair": "Mn1–Mn2", "distance_Å": 5.21, "neighbours": 3, "spins": "parallel", "J_meV": -0.14}, {"pair": "Mn1–Mn2", "distance_Å": 6.18, "neighbours": 3, "spins": "33% opposed", "J_meV": 0.02}, {"pair": "Mn1–Mn2", "distance_Å": 7.23, "neighbours": 3, "spins": "opposed", "J_meV": -0.01}, {"pair": "Mn2–Mn2", "distance_Å": 3.75, "neighbours": 6, "spins": "67% opposed", "J_meV": -0.75}, {"pair": "Mn2–Mn2", "distance_Å": 6.0, "neighbours": 3, "spins": "67% opposed", "J_meV": 0.01}, {"pair": "Cr–Cr", "distance_Å": 3.75, "neighbours": 6, "spins": "67% opposed", "J_meV": -1.34}, {"pair": "Mn1–Cr", "distance_Å": 6.09, "neighbours": 3, "spins": "33% opposed", "J_meV": 0.01}, {"pair": "Mn1–Cr", "distance_Å": 7.15, "neighbours": 3, "spins": "opposed", "J_meV": 0.0}]}, "ground_state": {"method": "r²SCAN+U", "program": "dft", "energy_above_hull_meV_per_atom": 62, "magnetic_order": "antiferromagnetic"}, "notes_on_the_results": {"notes": ["They are fitted to E = −Σ J e·e over pairs of unit vectors, so a positive J favours parallel spins. There are 15 couplings, out to 7.2 Å, which take in those of longer bonds. Of the couplings, 1 is too small to tell from none, and taken as none. The fit has no separate term for 6 bonds within that reach, the shortest at 6.37 Å, so their couplings are either missing or taken in by others. The model lacks a coupling between spins two steps apart along a row of neighbours, at 7.5 Å, which no order in a merely doubled cell can show. The fit misses the energies by 0.00 meV per spin, where those energies span 5.5 meV per spin.", "All of one atom's couplings add up to: Mn1 +1.82, Mn2 +2.45, Cr +4.33 meV. In such a sum each counts as positive where it favours this order. In the model, parallel spins lie 4.9 meV per spin above this order, with the structure held.", "Cooled in UppASD, the model ends in a spiral or canted state, 0.17 meV per spin below this order. That gain is 12.0% of the cooled state's energy. In that state the Mn1–Mn1 pairs at 3.75 Å that are parallel in this order have a mean cosine of −0.49, and the Mn1–Mn1 pairs at 3.75 Å that are opposed in this order have a mean cosine of −0.46.", "In a classical Monte Carlo (UppASD) the cooled state orders at 3.3 K, against 16 K in mean field. Since that state isn't the collinear order that was calculated, neither of its temperatures is given as a value. In one direction its order has next to no stiffness, since its layers or chains are hardly coupled or since couplings cancel, and a lone layer or chain of such spins never quite orders. So the Monte Carlo's figure is only an estimate: the temperature at which the order spreads across the finite sample that was simulated, or across one of its layers. Whether and where the real crystal orders would depend on its anisotropy and on quantum fluctuations, which are left out.", "With the same couplings, quantum spins that all had one S would have mean-field and Curie–Weiss temperatures (S + 1)/S times as large as these classical ones. But the model's moments differ in size, and if the real spins do too, no such factor holds.", "The remaining notes are on the crystal's structure and ground state.", "The lowest calculated mixture of competing phases rests on the fitted energy of Cr, with which that metal's compounds are usually off by 0.1 eV for each of its atoms, and seldom by over 0.3. Alloys and other metal-rich compounds of Cr are left out in r²SCAN+U, and one of them might lower the mixture.", "In its magnetic order, a distortion strains the crystal by up to 0.5% and shifts atoms by up to 0.01 Å, which is averaged out in the structure that is given."]}, "run_times": {"this_property": ["r²SCAN+U single point, 13 runs (30 atoms, spin-polarised): from 10 s (30 k-points) to 23 s (36 k-points) on 16 vCPUs (AMD EPYC), summing to 3.2 min.", "r²SCAN+U single point, 9 runs (spin-polarised): from 16 s (15 atoms, 64 k-points) to 47 s (30 atoms, 49 k-points) on 4 vCPUs (AMD EPYC), summing to 3.7 min.", "UppASD, classical Heisenberg Monte Carlo temperature scan with the model's ground state (10 spins and 144 couplings per cell, supercells of some thousands of spins): 70 s on 16 vCPUs (Intel Xeon).", "Together these used 84 vCPU-minutes."]}}